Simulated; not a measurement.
{"film": "amorphous InGaZnO₄ of low density (4.75 g/cm³)", "defect": "an added water molecule", "series": "Water molecules in amorphous InGaZnO₄ of low density (4.75 g/cm³), from site to site", "method": "Plane-wave PAW DFT in our DFT code, at the one k-point (¼, ¼, ¼) and at the film's own fixed lattice. r²SCAN found the structures, with the middle of a smooth cutoff at 330 eV in the searches and then at 540 eV. HSE06, DD-PBE0 and HISS are single points at those structures, at 510 eV. DD-PBE0 has 1/ε∞ = 0.337 of exact exchange, by the film's calculated ε∞, and HISS is a double range-separated hybrid. An even number of electrons was relaxed without spin, and then tested for a lower magnetic state in r²SCAN, but not in the hybrids. \"HSE06, relaxed\" is no single point, but has each structure converged again in HSE06. At each charge DFT relaxed starting structures about the site. Where a first round of those gave a form of the wanted sort, with an even number of electrons, a learned potential proposed more. The lowest form of that sort was taken, which needn't be the lowest in the cell. Where hops were searched, it then settled, step by step, into any lower minimum that it reaches with its charge kept, either over less than 0.2 eV or, if that minimum is no hop away, by a way no higher than its lowest hop. The film wasn't annealed about it. Only the neutral molecule was searched, whole or split into two hydroxyls. For those, each H in turn was also tried on every O within 6 Å of the chosen one, so they needn't be neighbours. The first starts lay within about 3.5 Å of the chosen O, and were followed wherever they relaxed to. No dispersion correction was added, which would lower a molecule's energy in the film. Its turning and rattling are treated as harmonic vibrations, which is crude in a wide void. A formation energy counts from the free molecule at rest. The edges are from a 2×2×2 mesh through Γ. Electrons that spread over more than a quarter of the atoms are the band's, and give no value. Atoms' charges and spins, lengths and harmonic wavenumbers are r²SCAN's, the last with all but the defect's own atoms held. A free energy adds the ideal gases, those atoms' modes and an O₂'s spin states, less the chosen O's three modes for each O of the film that those atoms include or replace, and no other change in the film's vibrations or edges. To see whether the glass itself had relaxed, each of r²SCAN's forms was undone and relaxed, which can miss a gain. A form one hop away wasn't, and may include one. It's the end of a hop that was recorded, and others may end lower. In, Ga and Zn count as bonded to O, F or N within 2.65, 2.35 and 2.5 Å, and to Cl within 0.35 more. Two anions are bonded within 2.1 Å, or 2.3 with Cl. A metal's count of O leaves out an added O₂. Its bond to O is broken or made if it passes that length by 0.15 Å on both sides. Coordinates are in Å from the middle of the defect's anions, or from the O that has most of a lone hole, as are a form's distances to the chosen site and to other forms. The film's change leaves out any atom that is added or taken out, with its bonds.", "film's_making": "The film is modelled by 8 cubic, periodic and stoichiometric cells of 168 atoms, with no surface and no hydrogen of their own. A learned potential cooled each from a melt, at 10 K/ps from 1,900 to 700 K, in a swollen box that it then released, which left it less dense, with wider voids. r²SCAN relaxed the cells to zero pressure, though a cube keeps a shear stress of about 1 GPa, and aged them: it put a vacancy (neutral, and +2) or a proton at each O, or a hydride beside each metal atom, relaxed, undid that and relaxed again, and kept any form that was over 0.04 eV lower with no O–O or metal–metal bond. A wider search can still find lower ones. A sputtered or ALD film isn't made so, and its structure may differ.", "known_errors": "At 30 sites of ten such defects in three compositions, r²SCAN's search was repeated with up to twice the starts and other random shakes. Of their 55 forms, 51 kept their energy within 0.05 eV. The other four differed by 0.3 to 0.5 eV (20 to 35% of r²SCAN's mean gap), two each way, so a search can miss a lower form. In cells four times as large, relaxed again in r²SCAN at the lower cutoff and with no new search, 55 formation energies moved by 0.13 eV, and 39 levels by 0.12 (root mean squares; both about 9% of that gap). Those of charged added O, of two holes and of two trapped electrons moved by up to 0.5. At the same structures, 16 r²SCAN levels differed in VASP by 0.04 eV, and 47 formation energies by 0.08 (root mean squares; 3 and 6% of that gap).", "lab_check": "No energy or level of this defect in an amorphous film was compared with a measurement, so those and their trends with composition are unchecked. In crystals, the enthalpies of making Zn(OH)₂, GaOOH and In(OH)₃ from their metals' oxides and water vapour were compared with measured ones, at 298 K and with r²SCAN's harmonic modes. HSE06's were 20% off (0.14 eV for each H₂O; a root mean square), within our bar of 0.2 eV, DD-PBE0's 19%, HISS's 18% and r²SCAN's 6%. HSE06's changes between metals were off by 97% of the measured changes (0.2 eV), which misses our bar of 50%, mostly as it binds GaOOH's water too weakly. The other hybrids' were about as far off, and r²SCAN's by 25%.", "cell": {"atoms": "In24 Ga24 Zn24 O96", "side_Å": 13.98, "film's_density_g/cm³": 4.75}, "site": "cell 8, site 75, an O that was chosen beside its cell's widest void", "cell's_gap_eV": {"r²SCAN": 1.48, "HSE06": 2.58, "DD-PBE0": 4.12, "HISS": 3.45, "HSE06, relaxed": 2.63}, "charges": [{"charge": "0", "starting_structures": "156", "it_is": "two hydroxyls", "its_anions": [{"atom": "O", "its_metals_(and_how_many_O_each_has)": "Ga at 1.89 Å (4 O), Ga at 2.19 Å (5 O)", "Bader_charge_e": -1.26}, {"atom": "O", "its_metals_(and_how_many_O_each_has)": "Zn at 1.88 Å (4 O), In at 2.20 Å (6 O)", "Bader_charge_e": -1.24}], "hydrogen": [{"nearest_O_Å": 0.961, "next_O_Å": 2.46, "between_those_O_Å": 2.74, "nearest_O's_metals": "Zn at 1.88 Å (4 O), In at 2.20 Å (6 O)", "other_H_Å": 4.069, "Bader_charge_e": 0.59}, {"nearest_O_Å": 0.963, "next_O_Å": 2.89, "between_those_O_Å": 2.98, "nearest_O's_metals": "Ga at 1.89 Å (4 O), Ga at 2.19 Å (5 O)", "other_H_Å": 4.069, "Bader_charge_e": 0.57}], "from_the_chosen_site_Å": 4.73, "film's_change": {"furthest_move": "Zn by 2.02 Å", "move_over_0.5_Å": "1 Zn and 1 O", "bonds_broken": "1 In–O and 2 Zn–O", "bonds_made": "1 Zn–O"}, "atoms_within_3.5_Å_xyz": "H -1.26 0.86 0.72; Zn 0.45 -0.38 -1.60; O -1.33 -0.90 -1.57; O -2.17 0.59 0.87; O 2.17 -0.59 -0.87; H 2.34 -0.92 0.02; O 0.18 1.51 -2.11; Ga -2.93 -0.61 -0.80", "its_own_atoms'_wavenumbers_cm⁻¹": [3830, 3809, 811, 787, 546, 534, 490, 481, 334, 258, 178, 144], "formation_energy_eV": {"r²SCAN": -1.48, "HSE06": -1.3, "DD-PBE0": -1.35, "HISS": -1.43, "HSE06, relaxed": -1.3}, "to_add_for_a_free_energy_eV": {"against": "0.01 bar of H₂O", "100 °C": 0.79}, "lowest_form_of_the_other_sort": {"it_is": "a whole molecule", "its_anions": [{"atom": "O", "its_metals_(and_how_many_O_each_has)": "Zn at 2.05 Å (4 O)", "Bader_charge_e": -1.23}], "hydrogen": [{"nearest_O_Å": 0.961, "next_O_Å": 3.18, "between_those_O_Å": 2.64, "nearest_O's_metals": "Zn at 2.05 Å (4 O)", "other_H_Å": 1.594, "Bader_charge_e": 0.6}, {"nearest_O_Å": 1.011, "next_O_Å": 1.65, "between_those_O_Å": 2.64, "nearest_O's_metals": "Zn at 2.05 Å (4 O)", "other_H_Å": 1.594, "Bader_charge_e": 0.65}], "from_the_chosen_site_Å": 4.47, "film's_change": {"furthest_move": "Zn by 0.27 Å"}, "its_own_atoms'_wavenumbers_cm⁻¹": [3834, 2839, 1657, 929, 666, 346, 307, 204, 92], "formation_energy_eV": {"r²SCAN": -1.12, "HSE06": -1.0, "DD-PBE0": -1.01, "HISS": -1.02, "HSE06, relaxed": -1.01}, "to_add_for_a_free_energy_eV": {"against": "0.01 bar of H₂O", "100 °C": 0.79}}}], "two_hydroxyls_over_the_whole_molecule_eV": {"r²SCAN": -0.36, "HSE06": -0.3, "DD-PBE0": -0.34, "HISS": -0.41, "HSE06, relaxed": -0.29}, "notes": ["At charge 0, the film doesn't go back once the defect is undone, but in r²SCAN stays 0.89 eV over where it began."], "note_on_the_runs": "A run of rough relaxations has up to four, with the time of all and the steps of the longest.", "run_times": ["rough r²SCAN relaxations of a search, in our DFT code, 43 runs (168 to 171 atoms): 121 to 7,359 s each on 4 vCPUs (AMD EPYC, Intel Xeon).", "relaxations with a learned potential, and not DFT (171 atoms): 7 s on one shared H100.", "r²SCAN relaxation and single point, in our DFT code, 4 runs (168 to 171 atoms): 232 to 446 s each on 8 vCPUs (AMD EPYC, Intel Xeon).", "single points in HSE06, DD-PBE0, HISS, with the search for lower states, in our DFT code, 2 runs (171 atoms): 55 to 56 s each on one H100.", "HSE06 relaxation and single point, in our DFT code, 2 runs (171 atoms): 26 to 38 s each on one H100.", "r²SCAN force constants by finite differences, in our DFT code, 3 runs (168 to 171 atoms): 505 to 1,323 s each on 8 vCPUs (AMD EPYC, Intel Xeon).", "the molecule H₂O in each method, with its modes, in our DFT code (3 atoms): 276 s on 8 vCPUs (Intel Xeon).", "rough r²SCAN relaxations of a search, in our DFT code (168 atoms): 61 s on 8 vCPUs (AMD EPYC).", "single points in HSE06, DD-PBE0, HISS, with the search for lower states, in our DFT code (168 atoms): 52 s on one H200.", "HSE06 relaxation and single point, in our DFT code (168 atoms): 23 s on one H200.", "single points in r²SCAN, HSE06, DD-PBE0, HISS, with the search for lower states, in our DFT code (168 atoms): 151 s on one H200.", "single points in HSE06, with the search for lower states, in our DFT code (168 atoms): 49 s on one H200."]}